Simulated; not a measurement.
{"formula": "CuReF6", "space_group": "P-1", "property": "Bader charges", "method": {"name": "r²SCAN, with Bader's analysis of the density", "program": "our DFT code", "known_error": "In our tests on over 100 crystals, our DFT code's and VASP's mean charges of an element differed by 0.01 e in the median, and by about 0.3 e at most, in perchlorates, where our DFT code's match a calculation with all the electrons."}, "notes": ["A Bader charge is not an oxidation state: in a salt it's usually smaller, and in an alloy it also counts how the atoms share the space.", "Our own script averages the atoms' charges, and gives any maximum of the density on a bond between two like atoms of a non-metal or metalloid to those atoms.", "The values leave out spin–orbit coupling.", "The remaining notes are on the crystal's structure and ground state.", "The magnetic orders were compared without spin–orbit coupling, which is strong on Re, and can change which is lowest.", "r²SCAN can choose the wrong magnetic order, or give one to a crystal that really has none."], "caution": "The crystal's structure or ground state is in some doubt; see the notes after the results.", "structure": {"cell": {"a": 4.949, "b": 5.03, "c": 5.38, "alpha": 63.91, "beta": 89.75, "gamma": 61.32}, "sites": [["Cu", "1a", 0, 0, 0], ["Re", "1f", 0.5, 0, 0.5], ["F", "2i", 0.1162, 0.1386, 0.2507], ["F", "2i", 0.248, 0.1469, 0.745], ["F", "2i", 0.4174, 0.4652, 0.2662]], "relaxed_in": "r²SCAN", "starting_structure": "a calculated one from the Alexandria database"}, "values": {"mean_charges_e": {"Cu": 1.37, "Re": 2.65, "F": -0.67}, "mean_basin_volumes_Å3": {"Cu": 9.3, "Re": 11.2, "F": 13.6}}, "ground_state": {"method": "r²SCAN", "program": "our DFT code", "energy_above_hull_meV_per_atom": 0, "magnetic_order": "antiferromagnetic"}, "notes_on_the_results": {"notes": ["The remaining notes are on the crystal's structure and ground state.", "The crystal's relaxation began in space group R-3 with 8 atoms in the primitive cell, and didn't keep that symmetry.", "Without a U, the gap in r²SCAN of a compound with moments on an open d shell can be several times too narrow."]}, "run_times": {"this_property": ["Our DFT code, r²SCAN single point with Bader charges (16 atoms, 192 k-points, spin-polarised): 24 s on 16 vCPUs (Intel Xeon)."]}}